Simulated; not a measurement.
{"film": "amorphous Ga–Zn oxide (Ga:Zn = 1:2)", "defect": "one added H", "method": "Plane-wave PAW DFT in VASP 6.6.1, with the potentials In_d, Ga_d_GW, Zn, O and H, at 450 eV, in a periodic amorphous cell of about 72 metal atoms, made self-consistent at the one k-point (¼, ¼, ¼). Each run begins with a rough one in PBEsol, which in a charged cell gives a BRMIX warning, as it starts from neutral atoms. Every run is a single point at a structure that r²SCAN relaxed in our DFT code, in a cell that a learned potential had quenched. A defect's structure is a minimum from a search about one site. It needn't be the lowest there, nor its charge the stable one. The cell has one defect for about 100 O, and a uniform background cancels any charge. Its O are matched to the perfect film's by the least movement, which also names any vacant site, and a distance from the defect is from the nearest of that site and its H. r²SCAN and LAK are meta-GGAs, and HSE06 is a screened hybrid. A shift is a core electron's binding energy, as XPS sees it, less its element's mean in the perfect cell. An initial-state shift has no hole, and is that of the depth of r²SCAN's 1s level, for the metals too. A shift with the hole comes from the cost in total energy of taking an electron from one atom's O 1s, In 3d, Ga 2p or Zn 2p shell and out of the cell, while the valence electrons relax, without spin, and the atoms and the other core electrons are held. That cost less the 1s level's depth is set against its mean over eight O, or two atoms of that metal, drawn at random from the perfect cell, and the difference is added to the initial-state shift. A defect's cell is aligned with the perfect one on the levels of the half of the atoms that lie furthest from the defect. The atoms described are any hydroxyl's O, the nearest metal to any H on metal and, where electrons are trapped, the nearby metal or pair of metals whose spheres gain most s electrons in r²SCAN. Beside an H, those must also match the metals that hold the electrons in our DFT code. If that leaves no O or no metal, the most changed one is added, which is that within 4 Å whose 1s level the defect moves most, up or down. In, Ga and Zn count as bonded to O within 2.65, 2.35 and 2.5 Å, and to H within 2.45, 2.2 and 2.25, and H to O within 1.3.", "film's_making": "The film is modelled by 7 cubic, periodic and stoichiometric cells of 156 atoms, with no surface and no hydrogen of their own. A learned potential cooled each from a melt, at 30 K/ps from 1,900 to 700 K, at no pressure. Most compositions were cooled more slowly, but those like this one then tend to crystallise. 1 more of this film's cells was dropped for beginning to crystallise. r²SCAN relaxed the cells to zero pressure, though a cube keeps a shear stress of about 1 GPa, and aged them: it put a vacancy (neutral, and +2) or a proton at each O, or a hydride beside each metal atom, relaxed, undid that and relaxed again, and kept any form that was over 0.04 eV lower with no O–O or metal–metal bond. A wider search can still find lower ones. A sputtered or ALD film isn't made so, and its structure may differ.", "known_errors": "An initial-state shift can have the wrong sign beside a defect: in our first 450 or so defects, r²SCAN's hole added 0.4 to 1.0 eV at a hydroxyl, and took 0.3 to 1.0 eV from a metal with trapped electrons, 0.2 ± 0.1 from a hydride's metal and 0.1 ± 0.2 from an O beside a vacancy. Beside a charged defect that was alone, with no free carriers, the shifts would be roughly 0.2 eV higher for each positive charge and lower for each negative one, which can be 100% of them, and that isn't added. The few drawn atoms leave the zero of the shifts with a hole unsure by about 0.04 eV, or 8% of a shift of 0.5 eV. In five defects' cells, a cutoff of 600 eV or four k-points moved r²SCAN's shifts by at most 0.01 eV, or 2% of their mean size. Between gases, such shifts were within about 5% of those of PySCF with all electrons, though each metal had only two or three gases. No larger cell was tried, and no second code has repeated a film.", "lab_check": "Against hydroxyls' measured O 1s shifts in eight crystalline hydroxides and oxyhydroxides, r²SCAN's were 14% (0.16 eV) off on average, mostly too small, which passes our bar of 25%. LAK's and HSE06's were 12% off. In amorphous InGaZnO₄, ZnGa₂O₄ and ZnAl₂O₄, seven separations of O 1s from a metal's line, less the same in that metal's own oxide, were 92% (0.23 eV) off in r²SCAN, which misses that bar, though the sources themselves scatter by 0.1 to 0.3 eV. The shifts of metal–metal bonds in GaSe and InSe had the right sign and were 33% too small, but are too few for a test. No shift at a vacancy or a hydride was checked.", "series": "XPS shifts: added H atoms in amorphous Ga–Zn oxide (Ga:Zn = 1:2)", "cell": {"name": "cell 4, site 75", "atoms_with_no_defect": "Ga24 Zn48 O84", "side_Å": 12.56, "film's_density_g/cm³": 5.14}, "charge": "+1", "hydrogen_is": "a hydroxyl", "atoms_within_4_Å_of_the_defect_or_described_below,_by_their_numbers_in_this_cell,_xyz_in_Å": "H 156: 0.00 0.00 0.00; O 124: -0.47 -0.53 -0.68; O 153: 0.84 0.86 1.46; Ga 18: -0.77 -2.33 -0.10; Zn 35: -0.99 0.61 -2.26; Zn 42: -0.81 0.80 2.58; Ga 23: 2.31 -0.11 1.92; O 140: 2.94 -0.88 0.34; O 79: -1.99 2.16 -1.26; O 130: -2.63 0.75 1.81; O 90: 0.87 -3.15 0.34; Zn 43: 1.58 2.66 1.19; O 148: 0.39 2.02 -2.69; O 87: -1.88 -2.51 1.30; Zn 63: -0.33 3.20 -1.12; Ga 6: 2.38 -2.47 -0.43; Zn 27: -3.15 1.45 0.13; Zn 67: 2.22 1.67 -2.15; O 75: 1.72 -2.45 -2.23; O 123: -1.40 -3.04 -1.69; Zn 46: -3.00 -1.14 1.97; O 98: 2.61 2.72 -0.55; O 134: 0.03 3.75 0.69; O 91: 1.92 -1.47 3.14", "about_this_form": ["The perfect film here is a lower form of the cell, to which the search for this defect led, though the drawn atoms are the first form's.", "The film doesn't go back once this defect is undone, so its changes include a lasting rearrangement."], "atoms": [{"line": "O 1s of atom 124", "is": "a hydroxyl's O", "neighbours_(and_how_many_O_each_metal_has)": "Ga at 1.91 Å (4 O), Zn at 2.02 Å (4 O); H at 0.984 Å", "from_the_defect_Å": 0.98, "in_the_perfect_film": "Ga at 1.87 Å (4 O), Zn at 1.89 Å (4 O), Zn at 2.02 Å (4 O)", "moved_from_there_Å": 0.66, "initial-state_shift_in_r²SCAN_eV": 0.67, "of_which_the_change_from_the_perfect_film_eV": 0.91, "shift_with_the_hole_eV": {"r²SCAN": 1.36, "LAK": 1.52, "HSE06": 1.42}}, {"line": "Zn 2p of atom 27", "is": "the most changed metal within 4 Å", "neighbours": "O at 1.90, 1.95, 2.01 and 2.11 Å; nearest metal Zn at 3.18 Å", "from_the_defect_Å": 3.47, "in_the_perfect_film": "O at 1.92, 2.00, 2.02 and 2.03 Å; nearest metal Zn at 2.97 Å", "moved_from_there_Å": 0.98, "initial-state_shift_in_r²SCAN_eV": -0.16, "of_which_the_change_from_the_perfect_film_eV": 0.3, "shift_with_the_hole_eV": {"r²SCAN": -0.16, "LAK": -0.16, "HSE06": -0.16}}], "other_atoms_within_4_Å": {"columns": "the atom (and its neighbours), its distance from the defect in Å, its initial-state shift in r²SCAN, and the change in that from the perfect film, in eV", "rows": ["O 153 (GaZn2) 1.89 0.03 0.43", "Ga 18 (4 O) 2.45 0.02 0.21", "Zn 35 (4 O) 2.54 -0.05 -0.18", "Zn 42 (4 O) 2.82 -0.37 0.23", "Ga 23 (4 O) 3.01 0.14 0.17", "O 140 (Ga2Zn) 3.09 0.42 0.06", "O 79 (Zn4) 3.20 0.26 0.06", "O 130 (Zn4, was Zn3) 3.28 -0.35 0.34", "O 90 (Ga2Zn) 3.29 0.19 0.09", "Zn 43 (4 O) 3.31 -0.16 0.14", "O 148 (GaZn4, was GaZn3) 3.38 -0.01 0.01", "O 87 (GaZn2) 3.40 -0.40 0.17", "Zn 63 (4 O) 3.41 0.24 0.14", "Ga 6 (4 O) 3.45 0.25 -0.03", "Zn 67 (4 O) 3.52 0.54 -0.07", "O 75 (Ga3) 3.73 0.70 -0.10", "O 123 (Ga2Zn) 3.75 0.19 0.18", "Zn 46 (4 O) 3.77 -0.46 0.07", "O 98 (GaZn3) 3.81 0.13 -0.05", "O 134 (Zn4) 3.81 -0.12 0.11", "O 91 (Ga3) 3.97 0.35 0.02"]}, "initial-state_shifts_in_r²SCAN_of_the_cell's_83_O_other_than_a_hydroxyl's": {"mean_change_from_the_perfect_film_of_the_12_within_4_Å_eV": 0.11, "greatest_eV": {"here": 0.7, "at_the_same_sites_in_the_perfect_film": 0.8}, "number_over_+0.8_eV": {"here": 0, "at_the_same_sites_in_the_perfect_film": 1}}, "rough_addition_to_the_shifts_beside_the_defect_if_it_were_alone,_with_no_background_or_free_carriers,_as_a_point_charge_in_the_film's_calculated_static_permittivity_eV": 0.25, "mean_seconds_for_one_hole_on_16_vCPUs,_with_the_last_two_starting_from_r²SCAN's_orbitals": {"the start in PBEsol": 328, "r²SCAN": 262, "LAK": 266, "HSE06": 2296}, "run_times": ["r²SCAN ground state, with core levels and field gradients, in VASP, 2 runs (156 to 157 atoms): 558 to 600 s each on 16 vCPUs (AMD EPYC).", "single points with a core hole in r²SCAN, then LAK, then HSE06, in VASP, 2 runs (157 atoms): 3,148 to 3,160 s each on 16 vCPUs (AMD EPYC, Intel Xeon).", "LAK ground state, with core levels and field gradients, in VASP (157 atoms): 432 s on 16 vCPUs (Intel Xeon).", "HSE06 ground state, with core levels and field gradients, in VASP (157 atoms): 2,495 s on 16 vCPUs (Intel Xeon)."]}